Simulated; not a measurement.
{"formula": "Hf2ZrAgN", "space_group": "P4/mmm", "property": "orbital make-up of the electronic states", "method": {"name": "r²SCAN, with Löwdin's projections of the states", "program": "our DFT code", "known_error": "In our tests on 61 crystals, our DFT code and VASP agreed within 0.05 eV on a centre and 1 point on a share nine times in ten, but another choice of orbitals often changes a share by 10 to 60% of itself, and typically moves a centre by 0.1 eV, or by 0.3 for an early metal's d and 0.7 for a metal's p."}, "notes": ["Our DFT code projects the states on free atoms' orbitals, made orthogonal by Löwdin's method, and our own script averages over energy, so counts and shares are approximate.", "A shell's centre is the mean energy of the middle 80% of its filled states, over all its element's atoms, and its marks are the means around their 10% and 90% points. Its count includes its share of the bonds, so a formally empty shell has one too.", "What a shell has below the lowest energy that is counted, as in the 2s bands of N, O and F, is left out, so its count can be short.", "Energies are from the Fermi level, and states are counted down to −12 eV. A shell may have gaps between its marks, so its centre is a mean and needn't be a level. Weight in a distant band can pull a mark far out, and the centre too.", "Densities of states are of both spins, and are converged to about 5%, except beside narrow peaks and in dips. Those at the Fermi level are averaged over about 0.1 eV, so beside a steep edge they take in its tail.", "The rest of the states lies in shells that aren't named, such as most elements' outer s, or in no orbital, as between the atoms. Most metals' empty p shells aren't projected on, so their neighbours' counts and shares take in part of that weight.", "These states are calculated without spin–orbit coupling, which would split Hf 5d."], "values": {"filled_shells": {"Hf 5d": {"electrons_per_atom": 2.9, "centre_eV": -2.4, "lower_mark_eV": -5.9, "upper_mark_eV": -0.5}, "Zr 4d": {"electrons_per_atom": 2.9, "centre_eV": -2.27, "lower_mark_eV": -5.9, "upper_mark_eV": -0.5}, "Ag 4d": {"electrons_per_atom": 9.6, "centre_eV": -5.17, "lower_mark_eV": -5.5, "upper_mark_eV": -4.5}, "N 2p": {"electrons_per_atom": 4.1, "centre_eV": -5.52, "lower_mark_eV": -7.0, "upper_mark_eV": -4.0}}, "states_at_the_fermi_level_per_eV_per_atom": 0.43, "mean_states_per_eV_per_atom_in_ranges_from_the_fermi_level": {"−1.5 to 0 eV": 0.67, "−0.3 to 0 eV": 0.4, "0 to 0.3 eV": 0.52, "0 to 1.5 eV": 0.75}, "shares_at_the_fermi_level_percent": {"Hf 5d": 58, "Zr 4d": 32, "Ag 4d": 5, "N 2p": 2, "the rest": 3}, "states_at_the_fermi_level_per_eV_per_atom_of_its_element": {"Hf 5d": 0.62, "Zr 4d": 0.68, "Ag 4d": 0.1, "N 2p": 0.046}}, "structure": {"cell": {"a": 4.404, "c": 4.468}, "sites": [["Hf", "2e", 0, 0.5, 0.5], ["Zr", "1a", 0, 0, 0], ["Ag", "1c", 0.5, 0.5, 0], ["N", "1b", 0, 0, 0.5]], "relaxed_in": "r²SCAN", "starting_structure": "a calculated one from the Alexandria database"}, "ground_state": {"method": "r²SCAN", "program": "our DFT code", "energy_above_hull_meV_per_atom": 82, "magnetic_order": "none"}, "notes_on_the_results": {"notes": ["Within 1.5 eV of the Fermi level the density of states, per eV and atom and averaged over about 0.1 eV, is highest (1.24) at +1.00 eV. Within 1.5 eV of the Fermi level it is lowest (0.40) at −0.25 eV."]}, "run_times": {"this_property": ["Our DFT code, r²SCAN single point with density of states (5 atoms, 8×8×8 k-mesh, 15×15×15 k-mesh for the density of states): 69 s on 4 vCPUs (Intel Xeon)."]}}